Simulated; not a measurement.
{"formula": "LaCu2Au4", "space_group": "I4/mmm", "property": "electric field gradients and quadrupole couplings", "method": {"name": "r²SCAN", "program": "dft", "known_error": "These runs use's own PAW data, which differ from the ground state's."}, "notes": ["The gradients are for atoms at rest. Vzz is the tensor's principal value of largest size. A coupling is the size of eQVzz/h, for the isotope's tabulated quadrupole moment Q (Stone, IAEA, INDC(NDS)-0833, 2021).", "Spin–orbit coupling is left out, which can move the gradients at and beside Au. In our tests it moved some heavy elements' by next to nothing, and Bi's in Bi₂Se₃ by over half."], "caution": "Some of these results are doubtful; see the notes after them.", "structure": {"cell": {"a": 7.032, "c": 5.242}, "sites": [["La", "2a", 0, 0, 0], ["Cu", "4d", 0, 0.5, 0.25], ["Au", "8h", 0.301, 0.301, 0]], "relaxed_in": "r²SCAN", "starting_structure": "a calculated one from the Alexandria database"}, "values": {"sites": {"La": {"Vzz_1e21_V_per_m2": null}, "Cu": {"Vzz_1e21_V_per_m2": 0.2, "asymmetry": 0.0, "isotope": "63Cu", "quadrupole_coupling_size_MHz": 1.04, "highest_NQR_line_MHz": 0.519}, "Au": {"Vzz_1e21_V_per_m2": 18.9, "asymmetry": 0.33, "Vzz_axis": "at right angles to c (towards a neighbouring La)", "isotope": "197Au", "quadrupole_coupling_size_MHz": 250, "highest_NQR_line_MHz": 127}}}, "ground_state": {"method": "r²SCAN", "program": "dft", "energy_above_hull_meV_per_atom": 73, "magnetic_order": "none"}, "notes_on_the_results": {"notes": ["In 10²¹ V/m², Vzz comes out as +0.37 (asymmetry 0.00) at La. That isn't given as a value, since it changes much with the k-points.", "By Löwdin's projections in the DFT code, Au's d orbitals hold 9.69 electrons, and dxy + dx²−y² − (dxz + dyz)/2 − dz² is +0.04, with z along the axis of Vzz. These counts move charge from anions to cations, so they compare only between sites with like neighbours, and to about 0.03 electron. A positive imbalance makes Vzz more positive, but uneven p orbitals, which aren't counted, often outweigh it.", "The gradient at Au is less sure than the known error says. Those of linear gold(I) were 11 to 38% too small, and those of square-planar gold(III) up to 1.9 mm/s off, most of all where the measured one is near zero.", "At Cu, a coarser mesh of k-points may change the gradient by up to a quarter, or by 0.04 × 10²¹ V/m² where it is small."]}, "run_times": {"this_property": ["r²SCAN single point with electric field gradients (7 atoms, 16×16×16 k-mesh): 2.5 min on 4 vCPUs (Intel Xeon).", "r²SCAN single point with electric field gradients on a coarser k-mesh as a check (7 atoms, 1,536 k-points): 54 s on 4 vCPUs (Intel Xeon).", "r²SCAN single point (7 atoms, 720 k-points): 24 s on 4 vCPUs (AMD EPYC).", "Together these used 15 vCPU-minutes."]}}